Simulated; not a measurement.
{"formula": "WPd6Pt2", "space_group": "C2/m", "property": "Bader charges", "method": {"name": "r²SCAN, with Bader's analysis of the density", "program": "our DFT code", "known_error": "In our tests on over 100 crystals, our DFT code's and VASP's mean charges of an element differed by 0.01 e in the median, and by about 0.3 e at most, in perchlorates, where our DFT code's match a calculation with all the electrons."}, "notes": ["Sites are numbered by element in the order of the structure's list, and are given only where an element's atoms differ by 0.05 e or more.", "A Bader charge is not an oxidation state: in a salt it's usually smaller, and in an alloy it also counts how the atoms share the space.", "Our own script averages the atoms' charges, and gives any maximum of the density on a bond between two like atoms of a non-metal or metalloid to those atoms.", "Electrons between the atoms, as in an electride, count as an atom's unless the density has a maximum there.", "The values leave out spin–orbit coupling."], "values": {"mean_charges_e": {"W": 1.36, "Pd": -0.09, "Pt": -0.42}, "charges_of_unlike_sites_e": {"Pd1": -0.06, "Pd2": -0.07, "Pd3": -0.13}, "mean_basin_volumes_Å3": {"W": 13.0, "Pd": 14.7, "Pt": 16.8}}, "structure": {"cell": {"a": 11.768, "b": 3.887, "c": 6.198, "beta": 108.29}, "sites": [["W", "2a", 0, 0, 0], ["Pd", "4i", 0.111, 0, 0.6735], ["Pd", "4i", 0.2201, 0, 0.3293], ["Pd", "4i", 0.3372, 0, 0.997], ["Pt", "4i", 0.4475, 0, 0.6771]], "relaxed_in": "r²SCAN", "starting_structure": "a calculated one from the Alexandria database"}, "ground_state": {"method": "r²SCAN", "program": "our DFT code", "energy_above_hull_meV_per_atom": 0, "magnetic_order": "none"}, "run_times": {"this_property": ["Our DFT code, r²SCAN single point with Bader charges (9 atoms, 720 k-points): 18 s on 16 vCPUs (AMD EPYC)."]}}